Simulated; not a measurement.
{"formula": "ZrNb3Co8", "space_group": "P3m1", "property": "Bader charges", "method": {"name": "r²SCAN, with Bader's analysis of the density", "program": "our DFT code", "known_error": "In our tests on over 100 crystals, our DFT code's and VASP's mean charges of an element differed by 0.01 e in the median, and by about 0.3 e at most, in perchlorates, where our DFT code's match a calculation with all the electrons."}, "notes": ["Sites are numbered by element in the order of the structure's list, and are given only where an element's atoms differ by 0.05 e or more.", "A Bader charge is not an oxidation state: in a salt it's usually smaller, and in an alloy it also counts how the atoms share the space.", "Our own script averages the atoms' charges, and gives any maximum of the density on a bond between two like atoms of a non-metal or metalloid to those atoms.", "Electrons between the atoms, as in an electride, count as an atom's unless the density has a maximum there.", "The remaining notes are on the crystal's structure and ground state.", "r²SCAN puts the magnetic metals Cr, Fe and Co too low in energy beside many of their compounds, so one that has been made can seem unstable, most of all where that element is among its competing phases.", "r²SCAN can give a metal moments that are too large, or that the real one lacks, and can choose the wrong order."], "structure": {"cell": {"a": 4.823, "c": 7.889}, "sites": [["Zr", "1a", 0, 0, 0], ["Nb", "1a", 0, 0, 0.3878], ["Nb", "1b", "1/3", "2/3", 0.4889], ["Nb", "1b", "1/3", "2/3", 0.8573], ["Co", "1c", "2/3", "1/3", 0.4387], ["Co", "1c", "2/3", "1/3", 0.9411], ["Co", "3d", 0.4977, 0.5023, 0.186], ["Co", "3d", 0.8358, 0.1642, 0.6868]], "relaxed_in": "r²SCAN", "starting_structure": "a calculated one from the Alexandria database"}, "values": {"mean_charges_e": {"Zr": 1.47, "Nb": 0.87, "Co": -0.51}, "charges_of_unlike_sites_e": {"Co1": -0.43, "Co2": -0.58, "Co3": -0.53, "Co4": -0.5}, "mean_basin_volumes_Å3": {"Zr": 13.1, "Nb": 14.6, "Co": 12.8}}, "ground_state": {"method": "r²SCAN", "program": "our DFT code", "energy_above_hull_meV_per_atom": 53, "magnetic_order": "ferromagnetic"}, "run_times": {"this_property": ["Our DFT code, r²SCAN single point with Bader charges (12 atoms, 800 k-points, spin-polarised): 1.8 min on 16 vCPUs (AMD EPYC)."]}}